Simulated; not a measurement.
{"formula": "SrLa2Co3O9", "space_group": "P-1", "property": "electric field gradients and quadrupole couplings", "method": {"name": "r²SCAN+U (U = 2.3 eV on Co)", "program": "dft", "known_error": "In our tests on 74 crystals, none a known magnet or with a U, 83 quadrupole couplings lay typically 10% from the measured ones, but small ones can be far off, and in four salts with nearly degenerate d orbitals Fe's Mössbauer splittings were mostly 1.6 to 3 times too large."}, "notes": ["The gradients are for atoms at rest. Vzz is the tensor's principal value of largest size. A coupling is the size of eQVzz/h, for the isotope's tabulated quadrupole moment Q (Stone, IAEA, INDC(NDS)-0833, 2021). A site's number counts its element's sites in the structure's order.", "The gradients are those of the magnetic state, whose order, uneven filling of the orbitals or slight distortion can give a site a gradient or an asymmetry that the structure's symmetry forbids. Where it makes a site's atoms differ, the largest is given. An NQR line leaves out the hyperfine field of that order, which would split it.", "The remaining notes are on the crystal's structure and ground state.", "In our tests on oxides, the gap in r²SCAN with a U missed measured ones by 0.5 eV on average, and was about as often too wide as too narrow.", "r²SCAN+U can choose the wrong magnetic order, or give one to a crystal that really has none.", "With a U, an order of the d orbitals can distort a crystal far more than it really does."], "caution": "Some of these results are doubtful; see the notes after them.", "structure": {"cell": {"a": 5.428, "b": 5.458, "c": 13.2, "alpha": 89.03, "beta": 88.75, "gamma": 60.77}, "sites": [["Sr", "2i", 0.0022, 0.0016, 0.2469], ["La", "2i", 0.3323, 0.3342, 0.5863], ["La", "2i", 0.3341, 0.3343, 0.0835], ["Co", "1a", 0, 0, 0], ["Co", "1b", 0, 0, 0.5], ["Co", "2i", 0.3341, 0.3334, 0.3337], ["Co", "2i", 0.3351, 0.3307, 0.8339], ["O", "2i", 0.0133, 0.4593, 0.2548], ["O", "2i", 0.1219, 0.2143, 0.9154], ["O", "2i", 0.1318, 0.6471, 0.4192], ["O", "2i", 0.2098, 0.1204, 0.4198], ["O", "2i", 0.219, 0.6624, 0.9229], ["O", "2i", 0.3298, 0.8921, 0.0806], ["O", "2i", 0.3494, 0.7791, 0.582], ["O", "2i", 0.4685, 0.5408, 0.2515], ["O", "2i", 0.4681, 0.9847, 0.7455]], "relaxed_in": "r²SCAN+U (U = 2.3 eV on Co)", "starting_structure": "a calculated one from the Materials Project"}, "values": {"sites": {"Sr": {"Vzz_1e21_V_per_m2": 3.39, "asymmetry": 0.44, "isotope": "87Sr", "quadrupole_coupling_size_MHz": 25.0, "highest_NQR_line_MHz": 4.09}, "La1": {"Vzz_1e21_V_per_m2": -1.67, "asymmetry": 0.82, "isotope": "139La", "quadrupole_coupling_size_MHz": 8.32, "highest_NQR_line_MHz": 1.65}, "La2": {"Vzz_1e21_V_per_m2": 5.7, "asymmetry": 0.6, "isotope": "139La", "quadrupole_coupling_size_MHz": 28.4, "highest_NQR_line_MHz": 5.85}, "Co1": {"Vzz_1e21_V_per_m2": -2.51, "asymmetry": 0.6, "Vzz_axis": "at 42° to its shortest bond (to O)", "isotope": "59Co", "quadrupole_coupling_size_MHz": 25.5, "highest_NQR_line_MHz": 5.25}, "Co2": {"Vzz_1e21_V_per_m2": 13.7, "asymmetry": 0.06, "Vzz_axis": "towards a neighbouring O", "isotope": "59Co", "quadrupole_coupling_size_MHz": 139, "highest_NQR_line_MHz": 29.8}, "Co3": {"Vzz_1e21_V_per_m2": -15.5, "asymmetry": 0.04, "Vzz_axis": "towards a neighbouring O", "isotope": "59Co", "quadrupole_coupling_size_MHz": 157, "highest_NQR_line_MHz": 33.7}, "Co4": {"Vzz_1e21_V_per_m2": 14.3, "asymmetry": 0.04, "Vzz_axis": "towards a neighbouring O", "isotope": "59Co", "quadrupole_coupling_size_MHz": 145, "highest_NQR_line_MHz": 31.1}, "O1": {"Vzz_1e21_V_per_m2": 12.1, "asymmetry": 0.34, "isotope": "17O", "quadrupole_coupling_size_MHz": 7.51, "highest_NQR_line_MHz": 2.2}, "O2": {"Vzz_1e21_V_per_m2": 7.74, "asymmetry": 0.1, "isotope": "17O", "quadrupole_coupling_size_MHz": 4.79, "highest_NQR_line_MHz": 1.43}, "O3": {"Vzz_1e21_V_per_m2": 10.4, "asymmetry": 0.08, "isotope": "17O", "quadrupole_coupling_size_MHz": 6.42, "highest_NQR_line_MHz": 1.92}, "O4": {"Vzz_1e21_V_per_m2": 9.38, "asymmetry": 0.04, "isotope": "17O", "quadrupole_coupling_size_MHz": 5.81, "highest_NQR_line_MHz": 1.74}, "O5": {"Vzz_1e21_V_per_m2": 8.29, "asymmetry": 0.11, "isotope": "17O", "quadrupole_coupling_size_MHz": 5.13, "highest_NQR_line_MHz": 1.54}, "O6": {"Vzz_1e21_V_per_m2": 8.33, "asymmetry": 0.19, "isotope": "17O", "quadrupole_coupling_size_MHz": 5.16, "highest_NQR_line_MHz": 1.54}, "O7": {"Vzz_1e21_V_per_m2": 10.4, "asymmetry": 0.07, "isotope": "17O", "quadrupole_coupling_size_MHz": 6.41, "highest_NQR_line_MHz": 1.92}, "O8": {"Vzz_1e21_V_per_m2": 10.9, "asymmetry": 0.22, "isotope": "17O", "quadrupole_coupling_size_MHz": 6.74, "highest_NQR_line_MHz": 2.0}, "O9": {"Vzz_1e21_V_per_m2": 11.9, "asymmetry": 0.27, "isotope": "17O", "quadrupole_coupling_size_MHz": 7.39, "highest_NQR_line_MHz": 2.18}}}, "ground_state": {"method": "r²SCAN+U", "program": "dft", "energy_above_hull_meV_per_atom": 10, "magnetic_order": "ferromagnetic", "kind_of_order_is_decided_in_this_method": false}, "notes_on_the_results": {"notes": ["By Löwdin's projections, Co2's d orbitals hold 6.91 electrons, and dxy + dx²−y² − (dxz + dyz)/2 − dz² is +0.65, with z along the axis of Vzz; Co3's d orbitals hold 7.08 electrons, and dxy + dx²−y² − (dxz + dyz)/2 − dz² is −0.59, with z along the axis of Vzz; Co4's d orbitals hold 6.91 electrons, and dxy + dx²−y² − (dxz + dyz)/2 − dz² is +0.65, with z along the axis of Vzz. These counts move charge from anions to cations, so they compare only between sites with like neighbours, and to about 0.03 electron. A positive imbalance makes Vzz more positive, but uneven p orbitals, which aren't counted, often outweigh it.", "Where the asymmetry is near 1, Vzz's sign and axis say little.", "The remaining notes are on the crystal's structure and ground state.", "The crystal's relaxation began in space group C2/m with 30 atoms in the primitive cell, and didn't keep that symmetry.", "The electrons with a U may settle in several states, and this is the lowest that a search found in this cell."]}, "run_times": {"this_property": ["r²SCAN+U single point with electric field gradients (60 atoms, 96 k-points, spin-polarised): 19 min on 16 vCPUs (AMD EPYC).", "r²SCAN+U single point (60 atoms, 96 k-points, spin-polarised): 15 min on 32 vCPUs (Intel Xeon).", "Together these used 13 vCPU-hours."]}}